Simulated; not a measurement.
{"series": "The residual resistivity of Ru (hcp) with Sb on sites of Ru", "what_changes": "their number", "about": "These values are gathered from the members' own records, and the series may have further members that aren't given here. A pair of members is compared in the methods that have both. The methods disagree on it if two put it in opposite orders, each by more than any stated margin, and it's otherwise too close to tell if one is within that margin. Signs are counted likewise. A percentage is null where the mean size is within the margin. Agreement between methods doesn't show that they're right.", "quantities": [{"quantity": "the residual resistivity, in µΩ·cm", "methods_and_checks": ["The Kubo–Greenwood formula on plane-wave DFT in VASP, with our own extrapolation from an added scattering rate η to none, in three random supercells of about 200 sites, with their atoms at rest after relaxations by a learned potential and then PBEsol. The cells' scatter leaves a value unsure by several per cent or more, in all the methods alike, so close members' order is unsure. We didn't calculate whether a crystal would hold so much disorder. We compared about 680 of our results with about 3 defects for each 100 sites, in PBEsol, with the dilute limit by another method and program, which they needn't match exactly. In hosts with ample carriers, about 530 defects with no spin gave a median of 0.99 times that limit, with four fifths between 0.78 and 1.22 times, and all between 0.3 and 2.5. Another 70 weak scatterers, whose limit is under 5 µΩ·cm, gave 0.8 to 2.3 times, and 34 that were run with spin 0.2 to 1.9. In semimetals and other hosts with few carriers, 46 gave 0.1 to 3.3 times. That leaves out the cases that we call unresolved and ten whose guests lay in another place, and no larger amount was compared. The functionals share these errors, so their spread is no bound on them. This method narrowly passed its lab check on crystals. r²SCAN (or PBEsol, for three with moments) was off by a factor of 1.32 on average, where our limit for passing is 1.35, against the measured residual resistivities of 21 crystals with 2 to 26% of vacancies or solutes. It gave 0.6 to 1.3 times the measured value, but 3.5 times for one nitride whose perfect crystal is unstable. It put in the right order all ten pairs that differ only in amount, and whose measured values differ by over 20%. None had interstitials or exchanged atoms, and none was of NiAl, TiN, Ru, Mo, Rh or Ir."], "members": [{"member": "3.1 for each 100 of all its sites", "r²SCAN": 26.6, "PBEsol": 26.9, "LDA": 26.4}, {"member": "12.0 for each 100 of all its sites", "r²SCAN": 93.9, "PBEsol": 92.1, "LDA": 90.9}], "agreement": {"margin": 2.0, "all methods": {"on_each_member's_sign": {"agree": 2, "disagree": 0}, "on_each_pair's_order": {"agree": 1, "disagree": 0}}, "PBEsol against r²SCAN": {"on_each_member's_sign": {"agree": 2, "disagree": 0}, "on_each_pair's_order": {"agree": 1, "disagree": 0}, "mean_difference": -0.75, "mean_absolute_difference_as_percent_of_the_mean_size": 1.7, "mean_absolute_difference_in_changes_between_members_as_percent_of_their_mean_size": 3.1}, "LDA against r²SCAN": {"on_each_member's_sign": {"agree": 2, "disagree": 0}, "on_each_pair's_order": {"agree": 1, "disagree": 0}, "mean_difference": -1.6, "mean_absolute_difference_as_percent_of_the_mean_size": 2.7, "mean_absolute_difference_in_changes_between_members_as_percent_of_their_mean_size": 4.2}}}]}